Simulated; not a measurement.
{"conductor": "Ru2Al3 (Os2Al3 type)", "space_group": "I4/mmm (139)", "shape": "a free-standing wire along [110]", "atoms_in_the_bare_cut's_repeat": "Al18Ru12", "nominal_diameter_nm_at_r²SCAN's_lattice": 1.09, "series": ["The wires of Ru2Al3 (Os2Al3 type) along [110]", "Conductors' bare wires of about 1.25 nm in diameter"], "about": "The ballistic conductance counts the channels that are open along the current, with the atoms at rest. It's the most that this perfect periodic structure could pass, with ideal contacts, and isn't a resistivity: a real line conducts far less once it's longer than a mean free path, and roughness can scatter its surface's states most.", "method": "Plane-wave PAW DFT in VASP, in r²SCAN, PBEsol, RPBE and PBEsol+SOC, at 450 eV, with the datasets Al and Ru_pv, about 11 Å of vacuum and no dipole correction. The structure is r²SCAN's, and in PBEsol and RPBE it's scaled evenly to that method's own bulk volume, without being relaxed again. PBEsol+SOC adds spin–orbit coupling to PBEsol's converged potential, without further self-consistency. The self-consistent run, which gives the work function, has a Gaussian smearing of 0.06 eV, and k-points that span 60 Å or more. In its fixed potential we took the bands and their slopes at 45 k-points in r²SCAN, on a mesh that is 3 times as fine near the Fermi level. Our own script then continued each level linearly across its cell of that mesh, found the chemical potential at 300 K, and averaged the number of open channels over the electrons' energies. The bulk's values are calculated likewise, along the same direction. The nominal diameter and cross-section are those of a cylinder that holds the conductor's atoms at the bulk's mean volume for an atom. The excess energy is at 0 K, over as much of the bulk crystal as its atoms make. 1 fΩ m² is 10⁻¹⁵ Ω m², and one quantum is 77.5 µS.", "structure_found_by": "Of the round cuts of about this diameter through the crystal, we took the one that breaks the fewest bonds for its girth and keeps near the formula, by a count of bonds and not by DFT. It keeps r²SCAN's bulk lattice along its axis, in the shortest repeat. PBEsol relaxed all its atoms, both as cut and from a shaken start with no symmetry. The shaken one ended no lower, to within 9 meV, so r²SCAN then relaxed the other. Longer repeats and other packings weren't searched, so it needn't be the lowest form, and a real wire might reconstruct or break up. r²SCAN's relaxation has 0.1 eV of smearing, and k-points that span 80 Å or more. With those it also tried a start with parallel moments and one with mixed signs. The cell is 0.005 eV lower with moments, so it was relaxed again with them, and the other methods start from those. Each method's final run also started from larger moments, whose state is taken, with no further relaxation, if it's over 3 meV lower. r²SCAN was also searched again with its final run's settings, from parallel and mixed moments, and the lowest settled state is taken if it's over 3 meV lower, in that method alone and with no further relaxation. Another magnetic order may be lower still.", "tests": "Our sums gave free electrons' exact conductance within 1% in one, two and three dimensions, but they can miscount at a node or a small gap, usually upwards, unless the mesh there is very fine. Several metals' bulk conductances are within about 1% of those that a second code, our DFT code, gave by another method, and CoSi's and CuAl2's within 3%. A finer mesh moved most tested bulks' by at most about 1%. In six wires, of Cu, Ru, Mo, NiAl, CoSi and NbAs, a cutoff of 600 eV, 5 Å more vacuum or denser k-points in the self-consistent run moved r²SCAN's conductance by at most 1.3%, its excess energy by 0.2% and its work function by 0.09 eV (2%). Two other settings matter more. ", "lab_check": "The conductance hasn't been checked against measurements. The work functions missed our check, on 24 clean faces of ten elements, in films of 1.5 nm or more, against Derry, Kern and Worth's recommended values (as arXiv:1902.07811 quotes them). On average r²SCAN's were 0.28 eV (5.9%) off, PBEsol's 0.20 eV (4.2%) and RPBE's 0.41 eV (8.7%), mostly too low, where our mark was 5%. Their changes between faces were 38 to 43% off, against a mark of 35%, though about 89% had the right sign.", "doubts": ["Some of these results are doubtful; see the notes after them."], "results": {"r²SCAN": {"ballistic_conductance_along": {"[110]": {"in_quanta_of_2e2_over_h": 5.04, "per_area_of_the_cross_section_per_fOhm_m2": 0.419, "the_bulk's_per_fOhm_m2": 0.514, "over_the_bulk's": 0.816, "quanta_with_the_chemical_potential_shifted_by_eV": {"-0.2": 4.1, "-0.1": 4.89, "+0.1": 4.78, "+0.2": 5.25}, "percent_in_the_up_spin": 54, "conductivity_over_the_bulk's_if_all_states_had_one_lifetime": 0.429}}, "density_of_states_at_the_chemical_potential_per_eV_and_atom_of_the_conductor": 0.429, "the_bulk's_density_of_states": 0.234, "work_function_eV": 4.13, "excess_energy_eV_per_atom": 0.802, "excess_energy_per_nominal_surface_J_m2": 2.59, "moments_in_the_atoms'_spheres_muB": {"least": -0.18, "most": 0.25, "sum": 0.2}}, "PBEsol": {"lengths_scaled_by": 0.9988, "ballistic_conductance_along": {"[110]": {"in_quanta_of_2e2_over_h": 5.06, "per_area_of_the_cross_section_per_fOhm_m2": 0.422, "the_bulk's_per_fOhm_m2": 0.518, "over_the_bulk's": 0.815, "quanta_with_the_chemical_potential_shifted_by_eV": {"-0.2": 4.42, "-0.1": 4.08, "+0.1": 4.78, "+0.2": 5.56}, "conductivity_over_the_bulk's_if_all_states_had_one_lifetime": 0.38}}, "density_of_states_at_the_chemical_potential_per_eV_and_atom_of_the_conductor": 0.566, "the_bulk's_density_of_states": 0.255, "work_function_eV": 4.17, "excess_energy_eV_per_atom": 0.814, "excess_energy_per_nominal_surface_J_m2": 2.64, "moments_in_the_atoms'_spheres_muB": "none"}, "RPBE": {"lengths_scaled_by": 1.0128, "ballistic_conductance_along": {"[110]": {"in_quanta_of_2e2_over_h": 4.97, "per_area_of_the_cross_section_per_fOhm_m2": 0.403, "the_bulk's_per_fOhm_m2": 0.501, "over_the_bulk's": 0.805, "quanta_with_the_chemical_potential_shifted_by_eV": {"-0.2": 4.65, "-0.1": 4.06, "+0.1": 4.64, "+0.2": 5.71}, "conductivity_over_the_bulk's_if_all_states_had_one_lifetime": 0.368}}, "density_of_states_at_the_chemical_potential_per_eV_and_atom_of_the_conductor": 0.579, "the_bulk's_density_of_states": 0.265, "work_function_eV": 4.02, "excess_energy_eV_per_atom": 0.687, "excess_energy_per_nominal_surface_J_m2": 2.16, "moments_in_the_atoms'_spheres_muB": "none"}, "PBEsol+SOC": {"lengths_scaled_by": 0.9988, "ballistic_conductance_along": {"[110]": {"in_quanta_of_2e2_over_h": 4.96, "per_area_of_the_cross_section_per_fOhm_m2": 0.414, "the_bulk's_per_fOhm_m2": 0.51, "over_the_bulk's": 0.811, "quanta_with_the_chemical_potential_shifted_by_eV": {"-0.2": 4.59, "-0.1": 3.84, "+0.1": 5.02, "+0.2": 5.47}, "conductivity_over_the_bulk's_if_all_states_had_one_lifetime": 0.359}}, "density_of_states_at_the_chemical_potential_per_eV_and_atom_of_the_conductor": 0.548, "the_bulk's_density_of_states": 0.257}}, "agreement_on_the_conductance_per_area": {"[110]": {"range_across_methods_as_percent_of_their_mean": 5, "it_is": "below the bulk's in every method"}}, "inside_the_wire": {"about": "In r²SCAN. The shares of the conductance along [110] weigh each state by its projections on the atoms' spheres, which favour d orbitals.", "a_bond_joins_atoms_of_the_ideal_cut_within_A": 3.18, "percent_of_the_bulk's_bonds_lost": 25, "mean_change_in_a_bond's_length_percent": -1.1, "widest_distance_across_between_nuclei_A": 10.3, "percent_of_atoms_that_lost_a_bond": 77, "percent_of_the_conductance_on_those": 86}, "structure_in_r²SCAN": {"repeat_A": [[4.3502, 0.0, 0.0]], "currents'_directions": {"[110]": [1.0, 0.0, 0.0]}, "atoms_A": [["Ru", 2.175, 5.089, 9.973], ["Al", 0.0, 5.159, 8.447], ["Ru", 0.0, 7.316, 9.934], ["Al", 0.0, 5.209, 11.219], ["Al", 2.175, 7.22, 8.444], ["Al", 2.175, 7.244, 11.161], ["Ru", 0.0, 2.99, 9.984], ["Ru", 2.175, 5.151, 6.865], ["Al", 2.175, 3.048, 8.481], ["Al", 2.175, 2.674, 11.308], ["Ru", 0.0, 7.255, 6.904], ["Al", 2.175, 5.06, 12.679], ["Al", 0.0, 7.514, 12.677], ["Ru", 2.175, 9.437, 9.88], ["Ru", 0.0, 3.066, 6.931], ["Al", 0.0, 9.414, 8.412], ["Al", 0.0, 5.138, 5.676], ["Al", 0.0, 9.717, 10.982], ["Al", 0.0, 3.039, 12.757], ["Al", 2.175, 7.327, 5.718], ["Ru", 0.0, 5.279, 13.759], ["Ru", 2.175, 9.366, 6.996], ["Ru", 2.175, 7.304, 13.783], ["Al", 2.175, 2.814, 5.835], ["Ru", 2.175, 0.833, 9.657], ["Al", 2.175, 9.417, 12.517], ["Al", 0.0, 1.052, 8.23], ["Al", 0.0, 0.702, 10.857], ["Ru", 2.175, 2.986, 13.842], ["Al", 0.0, 9.43, 5.776]], "their_moments_muB": [0.0, 0.0, -0.01, 0.0, 0.0, 0.0, 0.01, 0.0, 0.0, 0.0, -0.01, 0.0, 0.0, 0.03, 0.0, 0.0, 0.0, 0.01, 0.0, 0.0, 0.08, 0.02, 0.25, 0.0, 0.01, 0.0, 0.0, 0.0, -0.17, 0.0]}, "notes_on_the_results": {"doubts": ["It has moments in r²SCAN, unlike the bulk in these runs. r²SCAN tends to overestimate a metal's moments, so they may be too large or spurious.", "The methods differ by over half on the largest moment, which is part of their spread.", "Its moments gain only 5 meV, on few k-points, and weren't checked on denser ones, which removed some such gains in other wires."]}, "run_times": ["r²SCAN relaxation of a bulk crystal, in VASP, 2 runs (5 atoms): 352 to 888 s each on 16 vCPUs (Intel Xeon).", "r²SCAN bands of a bulk crystal, in VASP (5 atoms): 6,323 s on 32 vCPUs (AMD EPYC).", "PBEsol relaxation of a bulk crystal, in VASP, 2 runs (5 atoms): 86 to 304 s each on 16 vCPUs (AMD EPYC, Intel Xeon).", "PBEsol bands of a bulk crystal, in VASP (5 atoms): 2,374 s on 32 vCPUs (AMD EPYC).", "RPBE relaxation of a bulk crystal, in VASP, 2 runs (5 atoms): 254 to 398 s each on 16 vCPUs (AMD EPYC).", "RPBE bands of a bulk crystal, in VASP (5 atoms): 2,535 s on 32 vCPUs (AMD EPYC).", "PBEsol bands with spin–orbit coupling of a bulk crystal, in VASP (5 atoms): 25,404 s on 32 vCPUs (AMD EPYC).", "PBEsol relaxation of a wire, in VASP, 2 runs (30 atoms): 696 to 700 s each on 32 vCPUs (AMD EPYC).", "r²SCAN relaxation of a wire, in VASP, 2 runs (30 atoms): 802 to 835 s each on 32 vCPUs (AMD EPYC).", "r²SCAN single point of a wire, in VASP, 5 runs (30 atoms): 811 to 3,310 s each on 32 vCPUs (AMD EPYC).", "r²SCAN bands of a wire, in VASP (30 atoms): 4,190 s on 32 vCPUs (AMD EPYC).", "r²SCAN single point of a bulk crystal, in VASP (5 atoms): 1,081 s on 16 vCPUs (AMD EPYC).", "PBEsol bands of a wire, in VASP (30 atoms): 2,411 s on 32 vCPUs (AMD EPYC).", "PBEsol single point of a wire, in VASP (30 atoms): 396 s on 32 vCPUs (AMD EPYC).", "PBEsol single point of a bulk crystal, in VASP (5 atoms): 462 s on 16 vCPUs (AMD EPYC).", "RPBE bands of a wire, in VASP (30 atoms): 2,764 s on 32 vCPUs (AMD EPYC).", "RPBE single point of a wire, in VASP (30 atoms): 442 s on 32 vCPUs (AMD EPYC).", "RPBE single point of a bulk crystal, in VASP (5 atoms): 379 s on 16 vCPUs (AMD EPYC).", "PBEsol bands with spin–orbit coupling of a wire, in VASP (30 atoms): 10,392 s on 32 vCPUs (AMD EPYC)."]}